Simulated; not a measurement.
{"material": "amorphous Hf₀.₆Al₀.₄O₁.₈ on InP", "family": "amorphous insulators on silicon, germanium and other cubic channels", "design": {"channel": "InP", "host": "Hf", "guest": "Al", "share": 0.4, "nitrogen": 0}, "what": "band alignment of amorphous Hf₀.₆Al₀.₄O₁.₈ and InP(001), as the mean of 10 stacks", "method": "A stack is periodic, with two abrupt interfaces on InP(001), and has no native oxide, interlayer, hydrogen or fixed charge. Both of the channel's faces end in In. The insulator has just enough extra anions to take the electrons of the faces' cut bonds. The insulator was melted and quenched between the faces by the learned potential PET-MAD, with every mass set to 25 u, under restraints that keep the channel whole, its back bonds free of anions, the anions apart and the film unpolarised. Then r²SCAN relaxed it for up to about eight steps at one k-point, with the channel's inner planes held, and lined up the two sides by the potentials at their atoms. The insulator's edges are medians over 6 cells of the glass alone, which PET-MAD quenched and r²SCAN relaxed. They are from PBE0 with 1/ε∞ of exact exchange, in one snapshot of PET-MAD's zero-point and 300 K vibrations. The channel's edges are HSE06's at r²SCAN's lattice, with the valence edge raised as spin–orbit coupling raises r²SCAN's. The code is our DFT code, but for the channel's lattice and spin–orbit shift and the glass's ε∞, which are VASP's. The optical permittivity is from r²SCAN in VASP.", "check_against_measurements": {"summary": "This method failed its check, against internal photoemission from one group on 12 channels and photoemission from seven groups on silicon. Between channels, a change in the insulator's conduction edge over the channel's valence edge was 0.68 eV off (root mean square), where 0.5 was allowed and predicting no change gives 0.70. A change of insulator was 0.69 eV off for electrons, against 0.64, and 0.87 for holes, against 0.92. Without silica, both were about twice as far off as predicting no change. Against internal photoemission, the conduction edges of insulators other than silica lay 0.5 eV too low on silicon, on average, and 0.5 eV too high on germanium. Barriers for holes were 0.7 eV too high on average, and Al₂O₃'s and HfO₂'s on silicon 0.9 to 2.3 eV too high. Nine of the alloy channels weren't compared, SiGe among them. The channel's gap, which the barrier for electrons subtracts, is unchecked, as are the density, the permittivity and the bonds.", "properties": {}}, "caveats": ["The potential feels no long-range field, and it sets where the ions near the interface end up, and so the interface's dipole. Melting eight pairs again in r²SCAN moved their mean barriers by up to 0.7 eV, and the standard errors leave that out.", "A stack has a gap if r²SCAN gives it over 0.3 eV at its one k-point. The others are averaged in, and the mean is unsound if they are the majority.", "By our own rule, a cell is partly crystallised if its cations' strongest Bragg peak is over half a perfect crystal's. Glassy ones have 0.15 to 0.4 of it, and some lie between.", "The hybrid's gaps of these glasses can miss those of real films by about 2 eV either way. Silica's is 9.9 eV against a measured 8.9 (Afanas'ev and Stesmans, 2000)."], "percent_of_stacks_with_a_gap": 100.0, "channel_gap_ev": 1.329, "values": {"electron_barrier_ev": 2.745, "hole_barrier_ev": 2.508, "insulator_gap_ev": 6.582, "density_g_cm3": 6.799, "optical_permittivity": 3.499}, "standard_errors_of_sampling": {"electron_barrier_ev": 0.113, "hole_barrier_ev": 0.108, "insulator_gap_ev": 0.091, "density_g_cm3": 0.069, "optical_permittivity": 0.038}, "standard_deviation_between_stacks_ev": 0.289, "with_the_glass_edges_from": {"r2scan": {"electron_barrier_ev": 2.02, "hole_barrier_ev": 1.299}, "hse06": {"electron_barrier_ev": 2.367, "hole_barrier_ev": 2.045}, "dielectric_dependent_pbe0_at_rest": {"electron_barrier_ev": 2.853, "hole_barrier_ev": 2.673}}, "partly_crystallised_but_counted_with_the_rest": {"stacks": "0 of 10", "cells_of_the_glass": "0 of 6"}, "definitions": "The barrier for holes is the channel's valence edge less the insulator's, and that for electrons is the insulator's conduction edge less the channel's. By our own rule, the glass's valence edge passes over one filled level for every 20 anions, which in oxides usually puts it 0.2 to 0.7 eV under the highest, and with nitrogen can put it further. Its conduction edge passes over up to as many empty levels that are spread over fewer than ten atoms.", "run_times": ["r²SCAN and HSE06 on the channel's crystal in our DFT code (8 atoms): 28 s on 16 vCPUs (AMD EPYC).", "melt, quench and vibrations of the glass with PET-MAD, 6 runs (112 atoms): 1,629 to 2,533 s each on 4 vCPUs (AMD EPYC).", "r²SCAN relaxation of the glass in our DFT code, 6 runs (112 atoms): 223 to 724 s each on 16 vCPUs (AMD EPYC, Intel Xeon).", "levels of the glass in our DFT code, once with HSE06 and twice with dielectric-dependent PBE0, 6 runs (112 atoms): 414 to 774 s each on 16 vCPUs (AMD EPYC, Intel Xeon).", "melt and quench of the insulator on the channel with PET-MAD, 10 runs (254 atoms): 1,169 to 1,698 s each on 16 vCPUs (AMD EPYC).", "r²SCAN relaxation of the stack in our DFT code, 10 runs (254 atoms): 246 to 497 s each on 16 vCPUs (AMD EPYC, Intel Xeon)."]}